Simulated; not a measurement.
{"formula": "C12H20CoN2O12", "space_group": "P-1", "property": "band gap and magnetic moments under pressure", "method": {"name": "r²SCAN+U+rVV10 (U = 2.3 eV on Co), from cells of slightly less and more volume with the shape and atoms relaxed, at 0 K", "program": "dft", "known_error": "In our tests of r²SCAN on nine mostly stiff crystals without moments, the gap's dE/d ln V was on average 1.0 eV from the measured one and its dE/dP 7 meV per GPa, though a soft crystal's error per GPa can be many times that, and those tests say nothing of a magnet's slopes."}, "notes": ["Its molecules, chains or layers are only weakly bound to one another, so the modulus, and any slope per GPa, is rough.", "The remaining notes are on the crystal's structure and ground state.", "In our tests on oxides, the gap in r²SCAN with a U missed measured ones by 0.5 eV on average, and was about as often too wide as too narrow.", "r²SCAN+U+rVV10 can choose the wrong magnetic order, or give one to a crystal that really has none.", "With a U, an order of the d orbitals can distort a crystal far more than it really does."], "caution": "The crystal's structure or ground state is in some doubt; see the notes after the results.", "values": {"gap_slope_with_pressure_meV_per_GPa": -111, "gap_slope_with_log_volume_eV": 2.11, "least_direct_gap_slope_with_log_volume_eV": 2.09, "log_moment_slope_with_log_volume": -0.01, "hydrostatic_bulk_modulus_GPa": 19.0}, "structure": {"cell": {"a": 7.256, "b": 7.52, "c": 7.802, "alpha": 100.21, "beta": 102.99, "gamma": 94.92}, "sites": [["N", "2i", 0.381, 0.2946, 0.7703], ["H", "2i", 0.0428, 0.926, 0.3321], ["H", "2i", 0.0678, 0.3737, 0.1105], ["H", "2i", 0.0821, 0.6786, 0.0816], ["H", "2i", 0.084, 0.9135, 0.6579], ["H", "2i", 0.2199, 0.696, 0.7679], ["H", "2i", 0.2952, 0.2911, 0.3318], ["H", "2i", 0.3292, 0.4871, 0.972], ["H", "2i", 0.3516, 0.1173, 0.0292], ["H", "2i", 0.3738, 0.9544, 0.1281], ["H", "2i", 0.4083, 0.1029, 0.5572], ["Co", "1a", 0, 0, 0], ["C", "2i", 0.1936, 0.6382, 0.4036], ["C", "2i", 0.2511, 0.5139, 0.531], ["C", "2i", 0.2596, 0.5667, 0.713], ["C", "2i", 0.3014, 0.343, 0.4717], ["C", "2i", 0.3205, 0.4545, 0.8298], ["C", "2i", 0.3656, 0.2359, 0.5924], ["O", "2i", 0.0168, 0.727, 0.9766], ["O", "2i", 0.0352, 0.9997, 0.7404], ["O", "2i", 0.1587, 0.7941, 0.4664], ["O", "2i", 0.1873, 0.5787, 0.2399], ["O", "2i", 0.2981, 0.0549, 0.1119], ["O", "2i", 0.4582, 0.1998, 0.8849]], "relaxed_in": "r²SCAN+U+rVV10 (U = 2.3 eV on Co)", "starting_structure": "a measured one from the Crystallography Open Database"}, "ground_state": {"method": "r²SCAN+U+rVV10", "program": "dft", "energy_above_hull_meV_per_atom": 198, "band_gap_eV": 2.49, "magnetic_order": "antiferromagnetic", "kind_of_order_is_decided_in_this_method": false}, "notes_on_the_results": {"notes": ["With 2% less and more volume (steps of 0.02 in ln V), and the shape and atoms relaxed, in the same magnetic order, the pressure changes by +0.41 and −0.35 GPa, which is a bulk modulus of 19.0 GPa. Each 1% of volume changes a by 0.65%, b by 0.15% and c by 0.00%, and the angles too.", "The r²SCAN+U+rVV10 gap changes by −42 meV when squeezed and by +42 meV when stretched, so dE/d ln V is 2.11 eV and dE/dP is −110.8 meV per GPa.", "The gap stays direct, so the least direct gap has nearly the same slope.", "The integral of the spin density's size, which is 0.06 μB per atom, changes by +0.01% when squeezed and by −0.01% when stretched, so d ln m/d ln V is −0.01.", "The remaining notes are on the crystal's structure and ground state.", "Its volume ends 6% smaller than in the measured structure from which it began. The calculation leaves out thermal and zero-point expansion.", "The crystal's relaxation began in space group C2/m with 47 atoms in the primitive cell, and didn't keep that symmetry.", "The magnetic order is undecided, since the orders that were compared may have ended in different structures or states."]}, "run_times": {"this_property": ["r²SCAN+U+rVV10 relaxation in a fixed cell, 11 runs (94 atoms, 60 k-points, spin-polarised): from 1.8 min (4 steps) to 5.5 min (7 steps) on 16 vCPUs, summing to 39 min.", "r²SCAN+U+rVV10 single point with band energies, 3 runs (94 atoms, 60 k-points, spin-polarised): from 79 s (bands at 65 k-points) to 86 s (bands at 71 k-points) on 16 vCPUs (AMD EPYC), summing to 4.1 min.", "Together these used 12 vCPU-hours."]}}